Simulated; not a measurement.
{"series": "Selective deposition: Ru(EtCp)₂ [bis(ethylcyclopentadienyl)ruthenium], after each inhibitor, on two surfaces. The first is Cu₂O(100) with 5.6 bridging OH per nm² (a model of copper's native oxide), and the second is methylated amorphous SiO₂ (a model of SiOCH), with 2.8 Si–CH₃ and 1.4 OH per nm²", "what_changes": "the inhibitor", "about": "These values are gathered from the members' own records, and the series may have further members that aren't given here. A pair of members is compared in the methods that have both. The methods disagree on it if two put it in opposite orders, each by more than any stated margin, and it's otherwise too close to tell if one is within that margin. Signs are counted likewise. A percentage is null where the mean size is within the margin. Agreement between methods doesn't show that they're right.", "quantities": [{"quantity": "the inhibitor's binding energy on the first clean surface less that on the second, in eV, which is negative where the first binds it more strongly", "methods_and_checks": ["Plane-wave PAW DFT, on periodic slabs. Learned potentials quenched any glass and proposed the poses and paths, and r²SCAN+rVV10 refined the lowest, so it gives the structures, bond lengths and charges. The other functionals' energies are single points on those structures, with hybrids only where the slab has a gap. A lower pose or path may exist, and only a few sorts of first reaction were searched. This method's transition states missed our check against measurements: r²SCAN+rVV10 put 18 of 19, mostly of small molecules on silicon and metals, lower against the gas than experiments do, and was off by 0.38 eV on average (76% of their mean size, or 3.7 decades in a rate at 250 °C), and rev-vdW-DF2 by 0.30 eV (59%). A second check judged r²SCAN+rVV10's mean errors by pass marks that we fixed beforehand. Its measurements are mostly of small molecules, and its desorptions mostly of weakly bound ones, near 200 K. The 55 free-energy barriers to desorption from metals were 22% off, mostly too high, which passes, but is no better than guessing one value for all (rev-vdW-DF2 was 30% off, mostly too low, and misses). Without Au and Ag r²SCAN+rVV10's error is 32%, which would miss. The 31 on bare oxides and graphite were 18% off, which passes (rev-vdW-DF2 was 29% off, and misses). The 20 prefactors of desorption were 1.5 decades off, mostly too high, which only just passes, but is no better than guessing one value for all. The 16 free-energy barriers to a first reaction on metals were 26% off, mostly too low, which misses (rev-vdW-DF2 was 26% off, mostly too low, and misses). The 14 free-energy barriers to a layer's decomposition on metals were 51% off, mostly too high, which misses, and is no better than guessing one value for all (rev-vdW-DF2 was 50% off, and misses). The worst was four times too high, in a perfect layer that left its fragments no free site, and 3 more layers gave no value. The 10 chances that a precursor reacts at a collision were 4.2 decades off, too high in 8, which misses, and is no better than guessing one value for all (rev-vdW-DF2 was 4.0 decades off, too high in 8, and misses). About half of those references are our estimates from the dose that saturates a face, whereas the calculation is for its best site. The 12 chances that H₂ or CH₄ reacts at a collision with a metal were 1.6 decades off, too high in 12, which passes (rev-vdW-DF2 was 1.0 decades off, too high in 10, and passes). The 43 full layers' densities were 27% off, which misses. On metals the outcome was right for 42 of 43 molecules that react on heating, and 18 of 27 that leave whole, which misses. Another 5 of its slowest cases hadn't ended. No rate was checked for a precursor of Mo, Ru or Hf, on a native oxide, or for any precursor on a layer. These are calculated steps on ideal slabs, and no forecast of whether or where a film grows, even where the methods agree. A rule that we built on such steps called 22 of 50 published cases of selective deposition rightly (44%), where always saying “no selectivity” gets 25."], "members": [{"member": "AcOH [acetic acid]", "note": "Its binding on SiOCH has these doubts. The search for poses also met a reacted state (AcOH → C₂H₄O₂(CH₃)*, with what it took from the face in brackets) at about -1.0 eV in r²SCAN+rVV10, below the bound molecule and every product on the surface that is given. No path to it is given, so the molecule may be held more firmly than these values and rates suggest.", "r²SCAN+rVV10": -0.09, "rev-vdW-DF2": 0.0, "optB88-vdW": 0.05, "HSE06-D3(BJ)": -0.03}, {"member": "BuSH [butanethiol]", "r²SCAN+rVV10": -0.02, "rev-vdW-DF2": 0.08, "optB88-vdW": 0.13, "HSE06-D3(BJ)": 0.01}, {"member": "EtOH [ethanol]", "r²SCAN+rVV10": 0.0, "rev-vdW-DF2": 0.06, "optB88-vdW": 0.1, "HSE06-D3(BJ)": 0.03}, {"member": "Hacac [acetylacetone (enol)]", "r²SCAN+rVV10": -0.05, "rev-vdW-DF2": 0.04, "optB88-vdW": 0.09, "HSE06-D3(BJ)": -0.02}, {"member": "SiMe₂(NMe₂)₂ [bis(dimethylamino)dimethylsilane]", "r²SCAN+rVV10": -0.15, "rev-vdW-DF2": 0.0, "optB88-vdW": -0.01, "HSE06-D3(BJ)": -0.14}, {"member": "SiMe₃(NMe₂) [(dimethylamino)trimethylsilane]", "r²SCAN+rVV10": -0.13, "rev-vdW-DF2": -0.05, "optB88-vdW": -0.06, "HSE06-D3(BJ)": -0.17}, {"member": "hexyne [3-hexyne]", "r²SCAN+rVV10": -0.04, "rev-vdW-DF2": 0.09, "optB88-vdW": 0.13, "HSE06-D3(BJ)": 0.0}]}]}